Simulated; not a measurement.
{"formula": "Pt4GaAl", "space_group": "Cmcm", "property": "Bader charges", "method": {"name": "r²SCAN, with Bader's analysis of the density", "program": "our DFT code", "known_error": "In our tests on over 100 crystals, our DFT code's and VASP's mean charges of an element differed by 0.01 e in the median, and by about 0.3 e at most, in perchlorates, where our DFT code's match a calculation with all the electrons."}, "notes": ["Sites are numbered by element in the order of the structure's list, and are given only where an element's atoms differ by 0.05 e or more.", "A Bader charge is not an oxidation state: in a salt it's usually smaller, and in an alloy it also counts how the atoms share the space.", "Our own script averages the atoms' charges, and gives any maximum of the density on a bond between two like atoms of a non-metal or metalloid to those atoms.", "Electrons between the atoms, as in an electride, count as an atom's unless the density has a maximum there.", "The values leave out spin–orbit coupling."], "structure": {"cell": {"a": 3.862, "b": 12.404, "c": 7.48}, "sites": [["Pt", "4a", 0, 0, 0], ["Pt", "4c", 0, 0.1561, 0.25], ["Pt", "8f", 0, 0.3373, 0.0361], ["Ga", "4c", 0, 0.5098, 0.25], ["Al", "4c", 0, 0.8033, 0.25]], "relaxed_in": "r²SCAN", "starting_structure": "a calculated one from the Alexandria database"}, "values": {"mean_charges_e": {"Pt": -0.78, "Ga": 0.94, "Al": 2.18}, "charges_of_unlike_sites_e": {"Pt1": -0.53, "Pt2": -0.63, "Pt3": -0.98}, "mean_basin_volumes_Å3": {"Pt": 18.5, "Ga": 10.5, "Al": 5.0}}, "ground_state": {"method": "r²SCAN", "program": "our DFT code", "energy_above_hull_meV_per_atom": 59, "magnetic_order": "none"}, "run_times": {"this_property": ["Our DFT code, r²SCAN single point with Bader charges (12 atoms, 540 k-points): 23 s on 16 vCPUs (Intel Xeon)."]}}